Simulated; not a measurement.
{"formula": "C12H10Dy2O16", "space_group": "P-1", "property": "surface energy and band edges", "of": {"face": "(1 0 0)", "termination": "H, with H at 0.15 Å, HO (out of DyCHO3) at 0.70 Å, O (out of HO) at 1.60 Å, H (out of HO) at 1.81 Å, O at 1.95 Å, DyCO2 (out of DyCHO3) at 2.75 Å, H at 3.10 Å and 2 C at 3.70 Å beneath it as cut"}, "method": {"name": "r²SCAN+rVV10 on a slab, with HSE06 for the band edges that are marked so", "program": "our DFT code", "known_error": "In our tests on ten faces, ionisation energies were on average 0.4 eV off in HSE06 and 0.8 in r²SCAN, and up to 1.1 and 1.7 too low (MgO), and seven faces' affinities 0.3 and 0.4 eV off on average, and up to 0.9 and 1.2; the surface energy is untested."}, "notes": ["The cut isn't flat, but goes round some atoms.", "The cut breaks 2.8 Dy–O (2.38 Å) bonds per nm², besides 8.5 H···O (1.70 to 1.87 Å) hydrogen bonds, for the two new faces together.", "The band edges leave out the 4f levels of Dy, which may really lie in the gap and set the ionisation energy or the affinity.", "The slab is bare and stoichiometric. A learned potential (PET-OMat) chose its cut and starting positions, from which r²SCAN+rVV10 relaxed it, with its middle held. A reconstruction may have been missed.", "The remaining notes are on the crystal's structure and ground state.", "Dy is calculated as trivalent, with its 4f electrons held in the core, so their moment and levels are left out. Its PAW file is pslibrary's, regenerated with an added f projector that was set by agreement with VASP.", "The gap in r²SCAN+rVV10 is usually too narrow, but the 4f levels that are left out, above all Pr's and Tb's, can really lie inside a wide gap, and make the real one narrower still."], "caution": "Some of these results are doubtful; see the notes after them.", "structure": {"cell": {"a": 6.016, "b": 8.541, "c": 8.862, "alpha": 110.51, "beta": 111.39, "gamma": 90.85}, "sites": [["Dy", "2i", 0.1937, 0.1473, 0.314], ["H", "2i", 0.0155, 0.1622, 0.6003], ["H", "2i", 0.1723, 0.7747, 0.5361], ["H", "2i", 0.2856, 0.8645, 0.9704], ["H", "2i", 0.2493, 0.5187, 0.171], ["H", "2i", 0.3121, 0.7765, 0.7881], ["C", "2i", 0.1808, 0.2061, 0.9361], ["C", "2i", 0.3519, 0.3555, 0.97], ["C", "2i", 0.3624, 0.5109, 0.0979], ["C", "2i", 0.3874, 0.5356, 0.51], ["C", "2i", 0.4919, 0.3439, 0.8714], ["C", "2i", 0.493, 0.8212, 0.2594], ["O", "2i", 0.0226, 0.8227, 0.5106], ["O", "2i", 0.041, 0.1212, 0.7787], ["O", "2i", 0.1802, 0.173, 0.0627], ["O", "2i", 0.1996, 0.8183, 0.8425], ["O", "2i", 0.1909, 0.4385, 0.4275], ["O", "2i", 0.4159, 0.9357, 0.2031], ["O", "2i", 0.4566, 0.1685, 0.5872], ["O", "2i", 0.4245, 0.6904, 0.609]], "relaxed_in": "r²SCAN+rVV10", "starting_structure": "a measured one from the Crystallography Open Database", "slab": {"atoms": 120, "thickness_A": 16.6, "surface_cell": {"a": 8.54, "b": 8.86, "gamma": 110.5}}}, "values": {"surface_energy_J_per_m2": 0.46, "ionisation_energy_eV": 5.82, "electron_affinity_eV": 2.19, "ionisation_energy_hse06_eV": 6.53, "electron_affinity_hse06_eV": 1.82, "gap_at_face_eV": 3.63, "tensile_surface_stress_averaged_over_directions_N_per_m": 0.4, "outer_atoms_move_out_from_slab_middle_A": {"H": -0.14}}, "ground_state": {"method": "r²SCAN+rVV10", "program": "our DFT code", "energy_above_hull_meV_per_atom": 85, "magnetic_order_without_4f_moments": "none"}, "notes_on_the_results": {"notes": ["Relaxing moves H atoms by up to 2.1 Å, so the values are of a face that has rearranged, and may no longer end as it was cut."]}, "run_times": {"this_property": ["The learned potential PET-OMat, first guess at the structure, which DFT may not use (40 atoms): 25 s on 4 vCPUs (AMD EPYC).", "The learned potential PET-OMat, screening and relaxations of candidate slabs, 4 runs: from 5.2 min (at most 128 atoms, 1 face) to 24 min (at most 128 atoms, 12 faces) on 16 vCPUs (AMD EPYC), summing to 48 min.", "Our DFT code, r²SCAN+rVV10 relaxation in a fixed cell, 5 runs (cell with vacuum): from 57 s (80 atoms, 4 k-points, 8 steps) to 2.1 min (200 atoms, 4 k-points, 7 steps) on 16 vCPUs (Intel Xeon), summing to 7.0 min.", "Our DFT code, r²SCAN+rVV10 single point, 10 runs: from 7 s (40 atoms, 45 k-points) to 2.0 min (200 atoms, 9 k-points, cell with vacuum) on 16 vCPUs (Intel Xeon), summing to 6.5 min.", "Our DFT code, r²SCAN+rVV10 single point with band energies, 4 runs: from 7 s (40 atoms, 18 k-points, bands at 1 k-point) to 2.6 min (200 atoms, 9 k-points, bands at 17 k-points, cell with vacuum) on 16 vCPUs (Intel Xeon), summing to 4.3 min.", "Our DFT code, HSE06 single point with band energies (40 atoms, 18 k-points, bands at 3 k-points): 2.9 min on 16 vCPUs (Intel Xeon).", "Our DFT code, HSE06 single point (120 atoms, 4 k-points, cell with vacuum): 43 min on 32 vCPUs (Intel Xeon).", "Our DFT code, HSE06 single point (80 atoms, 4 k-points, cell with vacuum): 92 min on 16 vCPUs (Intel Xeon).", "Together these used 66 vCPU-hours.", "These runs were for 3 cuts of its faces together."]}}